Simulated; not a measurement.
{"formula": "CuAlSeS", "space_group": "Cc", "property": "phonon spectrum", "method": {"name": "harmonic phonons by finite displacements in r²SCAN", "program": "The DFT code for the forces and phonopy 4.13 for the dynamical matrices, with our own scripts for the force constants, their interpolation and the sums", "known_error": "In our tests of r²SCAN on insulators without moments, the highest optical frequency at Γ, without any longitudinal shift, was typically 1.3% from the measured one (91 crystals) and the entropy at 298 K 1.2% (62), with nine in ten within about 6 and 4%, but one soft polar mode was 30% too low. Those tests had phonopy's usual interpolation, and not this one, which hasn't been tested against measurement. It's least sure for the softest sound waves, which it can make too stiff or too soft, and so for the displacements, above all in layers, chains or molecules."}, "notes": ["The force constants are from frozen waves at 6 distinct wavevectors, on a superlattice that is at least 10 Å across.", "The LO–TO splitting is from Born charges and ε∞ found by perturbation theory with r²SCAN.", "The optical frequencies at Γ are without the shift of the longitudinal modes.", "The sums over the modes are given whether or not the crystal survives to each temperature, and leave out anharmonicity and thermal expansion.", "An instability between the calculated wavevectors could be missed, as could a weak one to a uniform strain.", "The Debye temperature is that of a Debye spectrum with the same mean frequency, and can lie far from the usual one, which rests on the sound waves.", "Wavevectors q are in the reciprocal axes of the conventional cell. After ≡ comes the shortest equivalent one.", "The remaining notes are on the crystal's structure and ground state.", "r²SCAN puts Cu's and Ag's filled d levels too high, so such a compound's gap is typically 0.6 to 1.1 eV too narrow, and can close."], "structure": {"cell": {"a": 7.699, "b": 7.698, "c": 6.584, "beta": 125.29}, "sites": [["Cu", "4a", 0, 0.1403, 0], ["Al", "4a", 0.0209, 0.3812, 0.5003], ["Se", "4a", 0.1401, 0.1245, 0.7501], ["S", "4a", 0.1361, 0.3801, 0.2506]], "relaxed_in": "r²SCAN", "starting_structure": "a calculated one from the Open Quantum Materials Database"}, "values": {"has_imaginary_modes": false, "highest_frequency_cm-1": 473, "optical_frequencies_at_gamma_cm-1": [73, 74, 101, 104, 126, 130, 168, 172, 184, 186, 237, 258, 269, 275, 289, 344, 368, 399, 405, 427, 430], "highest_longitudinal_frequency_at_gamma_cm-1": 473, "frequencies_at_zone_boundary_cm-1": {"q = (1, 0, 0) ≡ (0, 1, 0)": [59, 66, 68, 71, 76, 83, 107, 130, 152, 155, 168, 182, 182, 219, 269, 270, 281, 289, 345, 377, 397, 424, 430, 440], "q = (1, 0, 1/2)": [61, 61, 70, 70, 81, 81, 115, 115, 154, 154, 179, 179, 202, 202, 265, 265, 286, 286, 361, 361, 410, 410, 436, 436], "q = (1/2, 1/2, 0)": [62, 71, 76, 87, 88, 100, 119, 134, 135, 155, 166, 176, 184, 231, 262, 271, 275, 277, 356, 361, 408, 419, 430, 443], "q = (0, 0, 1/2)": [63, 63, 77, 77, 90, 90, 108, 108, 157, 157, 174, 174, 193, 193, 268, 268, 281, 281, 361, 361, 415, 415, 446, 446], "q = (1/2, 1/2, 1/2)": [64, 68, 75, 85, 91, 103, 112, 122, 151, 162, 174, 179, 192, 203, 258, 272, 276, 282, 343, 368, 402, 421, 440, 442]}, "dispersion_cm-1": {"(ζ, 0, 0)": {"ζ = 0": [0, 0, 0, 73, 74, 101, 104, 126, 131, 168, 173, 184, 186, 237, 258, 269, 279, 289, 363, 368, 405, 421, 427, 431], "ζ = 1/4*": [34, 34, 70, 74, 77, 98, 103, 124, 130, 164, 171, 183, 184, 236, 258, 271, 280, 284, 363, 366, 410, 419, 428, 432], "ζ = 1/2*": [54, 56, 74, 81, 92, 93, 117, 128, 131, 157, 168, 181, 182, 232, 263, 268, 279, 282, 359, 365, 415, 417, 431, 432], "ζ = 3/4*": [59, 65, 74, 77, 85, 86, 106, 129, 150, 155, 167, 181, 182, 224, 268, 272, 281, 282, 350, 371, 405, 422, 430, 437], "ζ = 1": [59, 66, 68, 71, 76, 83, 107, 130, 152, 155, 168, 182, 182, 219, 269, 270, 281, 289, 345, 377, 397, 424, 430, 440]}, "(0, ζ, 0)": {"ζ = 0": [0, 0, 0, 73, 74, 102, 104, 126, 130, 169, 172, 185, 186, 237, 258, 269, 275, 292, 344, 372, 399, 417, 430, 452], "ζ = 1/4*": [27, 36, 55, 73, 77, 101, 103, 123, 132, 168, 170, 181, 189, 234, 258, 271, 276, 290, 344, 371, 400, 418, 430, 450], "ζ = 1/2*": [48, 61, 70, 77, 92, 101, 105, 118, 134, 163, 169, 177, 189, 227, 260, 272, 280, 286, 344, 372, 399, 422, 430, 445], "ζ = 3/4*": [60, 66, 70, 74, 81, 93, 105, 132, 139, 159, 169, 178, 186, 221, 265, 272, 282, 287, 345, 376, 397, 425, 430, 439], "ζ = 1": [59, 66, 68, 71, 76, 83, 107, 130, 152, 155, 168, 182, 182, 219, 269, 270, 281, 289, 345, 377, 397, 424, 430, 440]}, "(0, 0, ζ)": {"ζ = 0": [0, 0, 0, 73, 74, 101, 104, 126, 130, 168, 172, 184, 189, 237, 258, 269, 278, 289, 360, 368, 400, 405, 427, 459], "ζ = 1/8*": [24, 24, 39, 73, 74, 100, 104, 124, 129, 167, 172, 184, 189, 233, 259, 272, 279, 286, 359, 367, 402, 406, 429, 458], "ζ = 1/4*": [45, 45, 68, 73, 78, 97, 105, 119, 129, 166, 171, 183, 189, 221, 261, 276, 280, 281, 359, 365, 407, 410, 434, 455], "ζ = 3/8*": [59, 59, 74, 75, 86, 93, 108, 112, 140, 163, 171, 180, 189, 206, 264, 274, 280, 281, 359, 363, 413, 413, 440, 451], "ζ = 1/2": [63, 63, 77, 77, 90, 90, 108, 108, 157, 157, 174, 174, 193, 193, 268, 268, 281, 281, 361, 361, 415, 415, 446, 446]}}, "density_of_states": {"bin_width_cm-1": 25, "percent_of_modes": [0, 1, 12, 11, 8, 4, 9, 9, 3, 1, 8, 8, 0, 2, 6, 1, 8, 8, 1]}, "mean_frequency_cm-1": 219, "mean_frequency_by_element_cm-1": {"Cu": 115, "Al": 318, "Se": 164, "S": 279}, "debye_temperature_of_the_mean_frequency_K": 420, "widest_gap_cm-1": 51, "branch_groups": [{"branches": 14, "range_cm-1": [0, 237], "kinetic_energy_percent": {"Cu": 41, "Se": 36, "Al": 12, "S": 12}}, {"branches": 4, "range_cm-1": [255, 292], "kinetic_energy_percent": {"S": 68, "Se": 13, "Al": 11}}, {"branches": 2, "range_cm-1": [343, 377], "kinetic_energy_percent": {"Al": 78, "Se": 18}}, {"branches": 4, "range_cm-1": [396, 473], "kinetic_energy_percent": {"Al": 59, "S": 39}}], "zero_point_energy_meV_per_atom": 40.7, "vibrational_free_energy_meV_per_atom": {"50 K": 40, "100 K": 37, "200 K": 20, "298 K": -6, "600 K": -128, "1000 K": -347}, "vibrational_entropy_J_per_K_mol_atoms": {"50 K": 3.3, "100 K": 9.9, "200 K": 21.4, "298 K": 29.8, "600 K": 46.2, "1000 K": 58.7}, "isochoric_heat_capacity_J_per_K_mol_atoms": {"50 K": 6.3, "100 K": 13.0, "200 K": 19.8, "298 K": 22.2, "600 K": 24.2, "1000 K": 24.7}, "isochoric_specific_heat_at_298_K_J_per_g_K": 0.442, "mean_on_site_force_constant_N_per_m": {"Cu": 62, "Al": 184, "Se": 156, "S": 170}, "rms_displacement_along_one_axis_at_298_K_Å": {"Cu": 0.124, "Al": 0.092, "Se": 0.09, "S": 0.091}, "rms_displacement_along_one_axis_at_0_K_Å": {"Cu": 0.053, "Al": 0.051, "Se": 0.041, "S": 0.05}, "rms_displacement_by_axis_at_298_K_Å": {"Cu": {"a": 0.124, "b": 0.124, "c": 0.125}, "Al": {"a": 0.092, "b": 0.093, "c": 0.09}, "Se": {"a": 0.089, "b": 0.09, "c": 0.095}, "S": {"a": 0.09, "b": 0.091, "c": 0.087}}}, "ground_state": {"method": "r²SCAN", "program": "dft", "energy_above_hull_meV_per_atom": 5, "magnetic_order": "none"}, "notes_on_the_results": {"notes": ["For the interpolation, each force constant, apart from the dipoles' part, which is summed by Ewald's method, is shared among its pair's periodic images, with weights that fall as the seventh power of their distance, and the shares are then adjusted to meet Born and Huang's conditions of rotational invariance and zero stress. That leaves the modes at the superlattice's own wavevectors as they were calculated.", "The zone's boundary is listed only where a wave doubles the cell. The softest mode there has 60% of its kinetic energy on Cu and 37% on Se. Cu moves furthest.", "The dispersion's lines are in the reciprocal axes of the conventional cell, and run from Γ up to the wave that doubles the primitive cell. A point with * is interpolated, which is least sure for the lowest branches, and can make a real mode imaginary, or an imaginary one real. At ζ = 0 the longitudinal modes have their shift for that direction."]}, "run_times": {"this_property": ["r²SCAN single point, 25 runs (8 atoms, 128 k-points): 22 to 40 s each on 4 vCPUs (AMD EPYC), summing to 15 min.", "r²SCAN single point, 86 runs (16 atoms, 64 k-points): 16 to 37 s each on 16 vCPUs (AMD EPYC), summing to 34 min.", "r²SCAN DFPT permittivity and Born charges with their ground state (8 atoms, 100 k-points, further k-points of its own for the field's response): 33 s on 16 vCPUs (AMD EPYC).", "phonopy, phonon spectrum and thermal properties from given force constants (8 atoms): 2 s on 4 vCPUs (Intel Xeon).", "phonopy, phonon spectrum and thermal properties from given force constants (8 atoms): 13 s on 1 vCPU (Intel Xeon).", "phonopy, phonon density of states from given force constants (8 atoms): 5 s on 1 vCPU (Intel Xeon).", "phonopy, phonon dispersion from given force constants (8 atoms): 1 s on 1 vCPU (Intel Xeon).", "Together these used 10 vCPU-hours."]}}